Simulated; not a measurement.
{"formula": "AcH3F6", "space_group": "R3m", "property": "band gap", "method": {"name": "HSE06, without phonons or spin–orbit coupling, but for the values that name the coupling", "program": "dft"}, "notes": ["The change that spin–orbit coupling makes to the gap is from HSE06 made self-consistent with it."], "caution": "The crystal's structure or ground state is in some doubt; see the notes after the results.", "values": {"band_gap_eV": 9.48, "gap_type": "direct", "valence_top_at": "Γ", "conduction_bottom_at": "Γ", "least_direct_gap_eV": 9.48, "band_gap_with_spin_orbit_eV": 9.49, "least_direct_gap_with_spin_orbit_eV": 9.49}, "structure": {"cell": {"a": 10.907, "c": 4.05}, "sites": [["Ac", "3a", 0, 0, 0], ["H", "9b", 0.1494, 0.8506, 0.5749], ["F", "9b", 0.0841, 0.9159, 0.4975], ["F", "9b", 0.2006, 0.7994, 0.6634]], "relaxed_in": "r²SCAN", "starting_structure": "a calculated one from the Alexandria database"}, "ground_state": {"method": "r²SCAN", "program": "dft", "energy_above_hull_meV_per_atom": 68, "band_gap_eV": 8.1, "band_gap_with_spin_orbit_eV": 8.11, "magnetic_order": "none"}, "notes_on_the_results": {"notes": ["The remaining notes are on the crystal's structure and ground state.", "The crystal lies 68 meV per atom above another structure of this formula, one from our own calculations in space group Pm-3."], "on_the_method": {"known_error": "In our tests on 19 halides to which it gave over 6 eV, HSE06 was 2 eV narrower than the measured gap on average."}}, "run_times": {"this_property": ["HSE06 single point with band energies (10 atoms, 45 k-points, bands at 3 k-points): 16 s on 16 vCPUs (Intel Xeon).", "HSE06 single point (10 atoms, 32 k-points): 8 s on 16 vCPUs (Intel Xeon).", "HSE06+SOC single point (10 atoms, 32 k-points): 56 s on 16 vCPUs (AMD EPYC).", "Together these used 21 vCPU-minutes."]}}